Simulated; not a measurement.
{"formula": "CoIr4Ga3", "space_group": "I4/mmm", "property": "optical response and colour of a metal", "method": {"name": "r²SCAN", "program": "dft", "known_error": "In our tests on 21 metals, its reflectance near 633 nm missed the measured one by 4 percentage points in the median, but by 19 to 28 in copper, TiN and AuAl₂, and in an earlier test by 38 in VN."}, "notes": ["The spectrum is that of independent particles, without local fields or spin–orbit coupling. The free electrons' damping isn't calculated, but taken as 0.1 eV. The transitions between bands are smeared by 0.1 eV, and their lifetimes, which would smooth peaks and dips, are left out.", "A reflectance is a flat surface's at normal incidence, and the colour is that of its mirror reflection in daylight. They and ε are means over polarisations. The film is free-standing and has that mean ε, and the sunlight is AM1.5G. The sphere is far smaller than the wavelength, and a value for a range is a mean over photon energy.", "These are the figures of the magnetic order that is given, and can change much with that order. The plasma energy and colour can be far off if the moments are false.", "The lowest plasmon is taken as the first energy at which ε₁ rises through zero with an ε₂ under 2, or under 5 if that zero is sharp. The strongest peak of energy loss can lie far higher. Over 8 eV ε₁ often grazes zero, so the plasmon can be many eV wide, and another zero could have counted. Its energy hasn't been tested against measurement.", "The remaining notes are on the crystal's structure and ground state.", "r²SCAN can give a metal moments that are too large, or that the real one lacks, and can choose the wrong order."], "structure": {"cell": {"a": 4.251, "c": 12.013}, "sites": [["Co", "2a", 0, 0, 0], ["Ir", "8g", 0, 0.5, 0.1256], ["Ga", "2b", 0, 0, 0.5], ["Ga", "4e", 0, 0, 0.2467]], "relaxed_in": "r²SCAN", "starting_structure": "a calculated one from the Alexandria database"}, "values": {"unscreened_plasma_energy_of_free_electrons_eV": 4.7, "least_unscreened_plasma_energy_over_polarisations_eV": 4.21, "polarisation_of_plasmon_and_onset": "across c", "lowest_plasmon_eV": 20.29, "interband_onset_eV": null, "reflectance_percent": {"450 nm": 50, "550 nm": 49, "633 nm": 50, "650 nm": 50}, "permittivity_at_633_nm": {"ε1": 7.7, "ε2": 21}, "interband_ε2": {"0.5 eV": 14, "0.75 eV": 16, "1 eV": 18, "1.25 eV": 20, "1.5 eV": 21, "2 eV": 20, "3 eV": 17, "5 eV": 8.2}, "colour_CIELAB": {"L*": 75, "a*": 1, "b*": -1, "C*": 1}, "sunlight_absorbed_by_an_opaque_piece_percent": 48, "daylight_through_a_10_nm_film_percent": 22, "width_of_hyperbolic_range_eV": 0.0, "absorption_of_a_small_sphere_in_water_um2_per_um3": {"400 to 700 nm": 11, "700 to 1350 nm": 5.4}, "mean_interband_ε2_from_800_to_2500_nm": 18}, "ground_state": {"method": "r²SCAN", "program": "dft", "energy_above_hull_meV_per_atom": 0, "magnetic_order": "ferromagnetic"}, "notes_on_the_results": {"notes": ["The free electrons' plasma energy is 4.70 eV (4.9 across c and 4.2 along c). The plasmon is given for light polarised across c, where the crystal conducts best. That polarisation's ε₁ first rises through zero at 0.96 eV, but with an ε₂ of 18 that is too damped to count as a plasmon. The lowest zero that is sharp, or has little loss, is the plasmon at 20.29 eV.", "Up to 8 eV, the mean ε₂ of the transitions between bands has a local peak of 21 at 1.4 eV. For light polarised across c, the ε₂ of the transitions between bands is already over 1 at 0.3 eV, the lowest energy that is looked at, so no onset is given. A clear window, in which it stays under 1 just above the plasmon, is looked for only where the plasmon lies under 5 eV.", "The absorption of a small sphere of it in water has no strong, clear peak between 0.5 and 5 eV, but rises to 58 μm² per μm³ by 5 eV. The sphere's plasmon needs ε₁ near −3.5 and a small ε₂.", "From 7.62 eV to 7.90 eV, ε₁ is negative for one polarisation and positive for another, and that is the widest of several such stretches. But to count as hyperbolic it has to be larger in size than ε₂ in both, and no such range is 0.05 eV wide. Within that stretch it comes nearest at 7.78 eV, where ε is 0.31 + 8.8i across c and −0.27 + 8.6i along c."]}, "run_times": {"this_property": ["r²SCAN single point with independent-particle optics (8 atoms, 784 k-points, 392-point k-mesh for the optics, 124 bands, k·p interpolation between the k-points, spin-polarised): 2.8 min on 4 vCPUs (AMD EPYC)."]}}